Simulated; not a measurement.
{"formula": "C9H4Cl6O4", "space_group": "P2_1", "property": "refractive index and optical absorption", "method": {"name": "r²SCAN+rVV10 by independent particles, moved to HSE06's gap, without excitons, local fields, phonons or spin–orbit coupling", "program": "dft", "known_error": "In our tests on three crystals of molecules or rare-gas atoms the refractive index was 6 to 9% too high, partly because their relaxed cells are denser than the measured ones."}, "notes": ["The onsets rest on HSE06's gap, which is too narrow in such crystals, and leave out excitons, which lower a real edge and so take back much of that error, or reverse it. In our two tests, that gap lay 0.3 and 0.4 eV above the measured edge of absorption.", "Coordinates of k are in the reciprocal axes of the conventional cell.", "The remaining notes are on the crystal's structure and ground state.", "In a crystal of molecules, the gap in r²SCAN+rVV10 was typically 35 to 45% narrower than by G₀W₀ in our tests."], "values": {"refractive_index_at_long_wavelengths": 1.7, "electronic_permittivity": 2.9, "refractive_index_at_589_nm": 1.73, "refractive_index_at_589_nm_by_polarisation": {"at 30° from c": 1.67, "along b": 1.74, "at 42° from a": 1.77}, "birefringence_at_long_wavelengths": 0.091, "birefringence_at_589_nm": 0.097, "abbe_number": 41, "onset_of_direct_absorption_at_1_per_μm_eV": 4.95, "onset_above_band_gap_eV": 0.01, "onset_of_direct_absorption_at_10_per_μm_eV": 5.04, "direct_absorption_at_589_nm_per_μm": 0, "efficiency_of_an_ideal_solar_cell_0.5_μm_thick_by_direct_absorption_percent": 0.0}, "structure": {"cell": {"a": 7.356, "b": 7.81, "c": 11.836, "beta": 101.8}, "sites": [["C", "2a", 0.0825, 0, 0.287], ["C", "2a", 0.1672, 0.978, 0.1015], ["C", "2a", 0.1854, 0.1045, 0.2064], ["C", "2a", 0.1943, 0.8004, 0.1648], ["C", "2a", 0.2224, 0.8478, 0.2943], ["C", "2a", 0.3057, 0.0168, 0.0273], ["C", "2a", 0.341, 0.6901, 0.1289], ["C", "2a", 0.382, 0.0981, 0.2785], ["C", "2a", 0.4035, 0.9457, 0.3321], ["H", "2a", 0.0271, 0.9894, 0.05], ["H", "2a", 0.0636, 0.7307, 0.1403], ["H", "2a", 0.3351, 0.1136, 0.8839], ["H", "2a", 0.3759, 0.5664, -0.0049], ["O", "2a", 0.2351, 0.093, 0.9294], ["O", "2a", 0.2768, 0.6329, 0.0237], ["O", "2a", 0.4702, 0.9797, 0.0583], ["O", "2a", 0.4951, 0.659, 0.1862], ["Cl", "2a", 0.0825, 0.1002, 0.4206], ["Cl", "2a", 0.0963, 0.3091, 0.1679], ["Cl", "2a", 0.1488, 0.4454, 0.7765], ["Cl", "2a", 0.1861, 0.6767, 0.3819], ["Cl", "2a", 0.4138, 0.3693, 0.572], ["Cl", "2a", 0.4649, 0.7604, 0.715]], "relaxed_in": "r²SCAN+rVV10", "starting_structure": "a measured one from the Crystallography Open Database"}, "ground_state": {"method": "r²SCAN+rVV10", "program": "dft", "energy_above_hull_meV_per_atom": 182, "magnetic_order": "none"}, "notes_on_the_results": {"notes": ["Every transition is moved up by 1.00 eV, which makes the least direct gap 4.95 eV, as in HSE06. That is also its band gap, to within 0.02 eV.", "The transition across r²SCAN+rVV10's least direct gap, at a point near k = (0.11, 0, 0.44), is weak: its Kane energy 2|p|²/m is 0.07 eV, as a mean over polarisations. The first transition at that point whose mean Kane energy is 1 eV or more lies 0.49 eV higher. But absorption is strong just above that gap, so the transition across the least direct gap doesn't describe the edge.", "Some polarisation reaches 1 per μm at 4.95 eV, and at 5.24 eV all of them do, a spread of 0.29 eV. The first polarisation lies along b and the last at 8° from a, 90° apart.", "Up to 12 eV, the mean ε₂, smoothed by 0.1 eV, has peaks of 2.0 at 5.5 eV, 1.1 at 6.8 eV, 2.2 at 7.8 eV and 3.7 at 10.3 eV."]}, "run_times": {"this_property": ["HSE06 single point with band energies (46 atoms, 12 k-points, bands at 7 k-points): 48 s on 32 vCPUs (Intel Xeon).", "r²SCAN+rVV10 single point with independent-particle optics (46 atoms, 24 k-points, 12-point k-mesh for the optics, 246 bands, k·p interpolation between the k-points): 32 s on 16 vCPUs (AMD EPYC).", "r²SCAN+rVV10 single point with independent-particle optics (46 atoms, 24 k-points, 1 k-point for the optics, 80 empty bands): 56 s on 16 vCPUs (Intel Xeon).", "Together these used 49 vCPU-minutes."]}}